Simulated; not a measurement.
{"formula": "InVO4", "space_group": "Cmcm", "property": "the elastic constants, and the bulk, shear and Young's moduli", "method": {"name": "small strains, starting from the crystal as relaxed in vdW-DF2", "program": "VASP 6.6.1", "run_in": "vdW-DF2", "as_run": ["VASP strained the relaxed crystal, in vdW-DF2."], "by_quantity": ["bulk modulus: vdW-DF2, Hill's mean"], "in_general": "The cell is strained slightly along each independent direction, its atoms are relaxed, and the elastic constants are read from the stresses, in the ground state's own method and magnetic order. The moduli are Hill's means for a dense polycrystal at 0 K. They say how a perfect crystal gives at first, and nothing of when it yields or breaks. Our DFT code, VASP or ABINIT gives the forces and stresses, and our own scripts fit the constants to them. Outside our DFT code they also relax the atoms, and they correct VASP's stress for its cutoff."}, "notes": ["VASP strained the relaxed crystal, in vdW-DF2."], "structure": {"cell": {"a": 5.881, "b": 8.762, "c": 6.825}, "sites": [["In", "4a", 0, 0, 0], ["V", "4c", 0, 0.3592, 0.25], ["O", "8f", 0, 0.2481, 0.0471], ["O", "8g", 0.2439, 0.9742, 0.25]], "relaxed_in": "vdW-DF2", "starting_structure": "a measured one from the Crystallography Open Database"}, "values": {"bulk_modulus_in_GPa": 74, "shear_modulus_in_GPa": 39, "Young's_modulus_in_GPa": 99}, "notes_on_the_results": {"notes": ["Elastic constants in GPa (atoms relaxed under strains of about 1%, x along a and y in the plane of a and b): C₁₁ = 181, C₁₂ = 58.2, C₁₃ = 60.8, C₂₂ = 92.1, C₂₃ = 34.4, C₃₃ = 126, C₄₄ = 41.8, C₅₅ = 42.6, C₆₆ = 32.6.", "A polycrystal, by Hill's mean: bulk modulus 73.7 GPa, shear modulus 39.0 GPa, Young's modulus 99.4 GPa, Poisson's ratio 0.28."]}, "run_times": {"this_calculation": ["The learned potential PET-OMat, finite-difference Hessian to precondition DFT's relaxation, 7 runs (12 atoms): 10 to 13 s each on 4 vCPUs (Intel Xeon), summing to 79 s.", "VASP, vdW-DF2 relaxation in a fixed cell for the elastic constants, 7 runs (12 atoms, 128 k-points): from 2.0 min (2 steps) to 6.8 min (4 steps) on 16 vCPUs, summing to 39 min.", "Together these used 10 vCPU-hours."]}}